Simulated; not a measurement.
{"formula": "K2TlVCl6", "space_group": "P-1", "property": "band gap", "method": {"name": "HSE06, without phonons or spin–orbit coupling, but for the values that name the coupling", "program": "our DFT code", "known_error": "In our tests on 44 magnetic insulators of 3d metals, HSE06 missed the measured gap, mostly an edge of absorption, by 0.7 eV on average, and was usually too wide."}, "notes": ["Whether the gap is direct is judged in the zone of the magnetic cell, which is twice as large as the crystal's primitive cell and folds its bands.", "Excitations within a partly filled d shell can absorb light far below this gap.", "That is with the moments along c, and is only an estimate, since a magnet's band edges may be other states in the two methods.", "The remaining notes are on the crystal's structure and ground state.", "r²SCAN+U+rVV10 can choose the wrong magnetic order, or give one to a crystal that really has none.", "With a U, an order of the d orbitals can distort a crystal far more than it really does."], "caution": "The crystal's structure or ground state is in some doubt; see the notes after the results.", "structure": {"cell": {"a": 6.921, "b": 7.2, "c": 7.382, "alpha": 64.72, "beta": 64.28, "gamma": 64.22}, "sites": [["K", "2i", 0.263, 0.2535, 0.2711], ["Tl", "1a", 0, 0, 0], ["V", "1h", 0.5, 0.5, 0.5], ["Cl", "2i", 0.1846, 0.3681, 0.672], ["Cl", "2i", 0.2766, 0.8136, 0.6232], ["Cl", "2i", 0.3929, 0.686, 0.1833]], "relaxed_in": "r²SCAN+U+rVV10 (U = 1 eV on V)", "starting_structure": "a calculated one from the Alexandria database"}, "values": {"band_gap_eV": 2.78, "gap_type": "indirect", "least_direct_gap_eV": 2.88, "band_gap_with_spin_orbit_eV": 2.77, "sizes_of_the_largest_moments_within_atomic_spheres_μB": {"V": 1.75}}, "ground_state": {"method": "r²SCAN+U+rVV10", "program": "our DFT code", "energy_above_hull_meV_per_atom": 43, "band_gap_eV": 1.51, "band_gap_with_spin_orbit_eV": 1.5, "magnetic_order": "antiferromagnetic", "kind_of_order_is_decided_in_this_method": false}, "repeats": [{"of": "a hybrid functional", "report": ["VASP repeated HSE06 on the ground state's structure, at the same band edges, and found a gap of 2.87 eV. It ran on a coarse k-mesh. Its gap is corrected by the change in our DFT code's from that mesh to a finer one, which is under 0.01 eV and is included in that figure.", "Moments in HSE06: V 1.75 (1.75 before) μB, with a net moment of 0.00 μB per formula unit."], "run_times": {"this_calculation": ["Our DFT code, HSE06 single point with band energies (20 atoms, 4 k-points, bands at 2 k-points, spin-polarised): 52 s on 16 vCPUs (Intel Xeon)."]}}], "notes_on_the_results": {"notes": ["The gap with spin–orbit coupling is HSE06's, less the 0.01 eV that the coupling takes from the gap in r²SCAN+U+rVV10 on this structure.", "The remaining notes are on the crystal's structure and ground state.", "The crystal's relaxation began in space group R-3 with 10 atoms in the primitive cell, and didn't keep that symmetry.", "The magnetic order is undecided, since the lowest states are too close to rank with confidence.", "The gap depends on the order: in r²SCAN+U+rVV10 and on the same k-points, another state, with a net moment of 2.0 μB per formula unit, has a gap that is 0.15 eV narrower."]}, "run_times": {"this_property": ["Our DFT code, HSE06 single point with band energies (20 atoms, 18 k-points, bands at 6 k-points, spin-polarised): 88 s on 32 vCPUs (Intel Xeon)."]}}